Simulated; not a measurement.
{"formula": "Ni9Ga2As", "space_group": "P4/mmm", "property": "orbital make-up of the electronic states", "method": {"name": "r²SCAN, with Löwdin's projections of the states", "program": "our DFT code", "known_error": "In our tests on 61 crystals, our DFT code and VASP agreed within 0.05 eV on a centre and 1 point on a share nine times in ten, but another choice of orbitals often changes a share by 10 to 60% of itself, and typically moves a centre by 0.1 eV, or by 0.3 for an early metal's d and 0.7 for a metal's p."}, "notes": ["Our DFT code projects the states on free atoms' orbitals, made orthogonal by Löwdin's method, and our own script averages over energy, so counts and shares are approximate.", "A shell's centre is the mean energy of the middle 80% of its filled states, over all its element's atoms, and its marks are the means around their 10% and 90% points. Its count includes its share of the bonds, so a formally empty shell has one too.", "Energies are from the Fermi level, and states are counted down to −12 eV, or −17 for Ga 4s, Ga 4p, As 4s and As 4p. A shell may have gaps between its marks, so its centre is a mean and needn't be a level. Weight in a distant band can pull a mark far out, and the centre too.", "Densities of states are of both spins, and are converged to about 5%, except beside narrow peaks and in dips. Those at the Fermi level are averaged over about 0.1 eV, so beside a steep edge they take in its tail.", "The rest of the states lies in shells that aren't named, such as most elements' outer s, or in no orbital, as between the atoms. Most metals' empty p shells aren't projected on, so their neighbours' counts and shares take in part of that weight."], "caution": "The crystal's structure or ground state is in some doubt; see the notes after the results.", "values": {"filled_shells": {"Ni 3d": {"electrons_per_atom": 8.8, "centre_eV": -2.03, "lower_mark_eV": -3.9, "upper_mark_eV": -0.7}, "Ga 4s": {"electrons_per_atom": 1.3, "centre_eV": -7.48, "lower_mark_eV": -9.9, "upper_mark_eV": -2.2}, "Ga 4p": {"electrons_per_atom": 2.5, "centre_eV": -4.41, "lower_mark_eV": -7.6, "upper_mark_eV": -1.9}, "As 4s": {"electrons_per_atom": 1.7, "centre_eV": -12.59, "lower_mark_eV": -14.1, "upper_mark_eV": -4.6}, "As 4p": {"electrons_per_atom": 3.7, "centre_eV": -5.8, "lower_mark_eV": -7.8, "upper_mark_eV": -2.7}}, "states_at_the_fermi_level_per_eV_per_atom": 0.48, "mean_states_per_eV_per_atom_in_ranges_from_the_fermi_level": {"−1.5 to 0 eV": 1.92, "−0.3 to 0 eV": 0.52, "0 to 0.3 eV": 0.55, "0 to 1.5 eV": 0.46}, "shares_at_the_fermi_level_percent": {"Ni 3d": 90, "Ga 4p": 3, "As 4p": 2, "Ga 4s": 2, "the rest": 3}, "states_at_the_fermi_level_per_eV_per_atom_of_its_element": {"Ni 3d": 0.57, "Ga 4s": 0.047, "Ga 4p": 0.083, "As 4s": 0.006, "As 4p": 0.11}}, "structure": {"cell": {"a": 3.535, "c": 10.65}, "sites": [["Ni", "1a", 0, 0, 0], ["Ni", "2e", 0, 0.5, 0.5], ["Ni", "2g", 0, 0, 0.3326], ["Ni", "4i", 0, 0.5, 0.1665], ["Ga", "2h", 0.5, 0.5, 0.3354], ["As", "1c", 0.5, 0.5, 0]], "relaxed_in": "r²SCAN", "starting_structure": "a calculated one from the Alexandria database"}, "ground_state": {"method": "r²SCAN", "program": "our DFT code", "energy_above_hull_meV_per_atom": 14, "magnetic_order": "antiferromagnetic", "kind_of_order_is_decided_in_this_method": false}, "notes_on_the_results": {"notes": ["Within 1.5 eV of the Fermi level the density of states, per eV and atom and averaged over about 0.1 eV, is highest (3.09) at −1.40 eV. It stays above half of that from −1.68 to −0.63 eV, which reaches beyond those 1.5 eV. Within 1.5 eV of the Fermi level it is lowest (0.34) at +1.45 eV.", "The remaining notes are on the crystal's structure and ground state.", "The magnetic order is undecided, since the lowest states are too close to rank with confidence. DFT often gives a metal weak moments that the real one lacks, so this one's may not be real."]}, "run_times": {"this_property": ["Our DFT code, r²SCAN single point with density of states (24 atoms, 300 k-points, 1,444-point k-mesh for the density of states, spin-polarised): 1.9 min on 16 vCPUs (AMD EPYC)."]}}